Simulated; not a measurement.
{"formula": "CsCdInTe3", "space_group": "C2/c", "property": "relaxed structure and ground state", "method": {"name": "BEEF-vdW", "program": "VASP 6.6.1", "in_general": "The crystal is relaxed with density functional theory in VASP, a plane-wave PAW code, using BEEF-vdW, a nonlocal van der Waals functional that was trained on molecules, solids and surfaces, with spin. DFT starts from a learned potential's guess (PET-MAD or PET-OMat) where that lies near the starting structure, and from the starting structure too where the guess goes far. A few collinear magnetic orders are tried wherever a moment survives, and the relaxation keeps the starting symmetry unless such an order lowers it. All this is at 0 K, for perfectly ordered crystals, without zero-point energy, spin–orbit coupling or a Hubbard U. VASP gives the energies, forces and stresses, and our own optimiser moves the atoms and the cell, with the stress corrected for the finite cutoff.", "caveats": ["Spin–orbit coupling, which is left out, may narrow this gap. In our tests on 257 tellurides, pooled over methods from PBE and r²SCAN to hybrids and G₀W₀, it took 0.2 eV off the gap in the median, and up to 0.6."]}, "values": {"volume_Å3_per_atom": 43.61, "density_g_per_cm3": 4.71, "formation_energy_eV_per_atom": -0.674, "band_gap_eV": 1.18, "least_direct_gap_eV": 1.18, "magnetic_order": "none"}, "structure": {"cell": {"a": 12.933, "b": 12.933, "c": 25.239, "beta": 97.36}, "sites": [["Cs", "8f", 0.0811, 0.3119, 0.0768], ["Cs", "8f", 0.1677, 0.063, 0.4231], ["Cd", "4e", 0, 0.4403, 0.25], ["Cd", "4e", 0, 0.9346, 0.25], ["Cd", "8f", 0.2471, 0.3125, 0.75], ["In", "8f", 0.032, 0.3125, 0.8779], ["In", "8f", 0.2183, 0.0624, 0.6228], ["Te", "8f", 0.0758, 0.1873, 0.5527], ["Te", "8f", 0.0984, 0.0718, 0.1802], ["Te", "8f", 0.1169, 0.4471, 0.6795], ["Te", "8f", 0.1332, 0.3033, 0.3199], ["Te", "8f", 0.1522, 0.178, 0.8204], ["Te", "8f", 0.1745, 0.4376, 0.9474]], "relaxed_in": "BEEF-vdW", "starting_structure": "a measured one from the Crystallography Open Database", "before_relaxation": {"space_group": "C2/c", "cell": {"a": 12.523, "b": 12.517, "c": 24.441, "beta": 97.38}, "sites": [["Cs", "8f", 0.0813, 0.3122, 0.0762], ["Cs", "8f", 0.1681, 0.0627, 0.4238], ["Cd", "4e", 0, 0.4395, 0.25], ["Cd", "4e", 0, 0.9357, 0.25], ["Cd", "8f", 0.2478, 0.3127, 0.75], ["In", "8f", 0.0321, 0.3124, 0.8782], ["In", "8f", 0.218, 0.0625, 0.6221], ["Te", "8f", 0.0756, 0.1875, 0.552], ["Te", "8f", 0.0979, 0.0718, 0.1795], ["Te", "8f", 0.1172, 0.4477, 0.6793], ["Te", "8f", 0.1331, 0.3033, 0.3205], ["Te", "8f", 0.1525, 0.1774, 0.8206], ["Te", "8f", 0.1746, 0.4374, 0.9479]]}}, "measured": ["Measured at an unlisted temperature: a = 12.523 Å, b = 12.517 Å, c = 24.441 Å and β = 97.38° (Li et al., Chemistry of Materials, 2013; COD 4001777). The relaxed volume is 10.2% larger. In the measured cell, the relaxed fractional coordinates put every atom within 0.02 Å of its measured place."], "notes_on_the_results": {"notes": ["Relaxed CsCdInTe₃: space group C2/c, 48 atoms in the primitive cell, 43.61 Å³ per atom, 4.71 g/cm³", "Neighbours: Cs1 and Cs2 have 8 Te (6 at 3.96 to 4.04 and 2 at 4.61 Å) and 2 Cs at 4.55 to 4.59 Å. Cd1, Cd2 and Cd3 have 4 Te at 2.87 to 2.91 Å [CdTe₄ tetrahedron, angles 105 to 119°]. In1 and In2 have 4 Te at 2.84 to 2.88 Å [InTe₄ tetrahedron, angles 105 to 119°]. Te1 and Te6 have 2 In at 2.87 to 2.88 Å (105° apart) and 4 Cs (2 at 3.96 to 3.97 and 2 at 4.61 Å). Te2, Te3, Te4 and Te5 have 1 In at 2.84 to 2.85 Å, 2 Cd at 2.87 to 2.91 Å and 2 Cs at 4.04 Å.", "Formation energy: −0.674 eV per atom, from bcc Cs (space group Im-3m), hcp Cd (space group P6_3/mmc), tetragonal In (space group I4/mmm) and trigonal Te (space group P3_121).", "Magnetism: no moments survive from a start with parallel spins.", "Band gap (BEEF-vdW): 1.18 eV, direct, at Γ. Spin–orbit coupling, which is left out, may narrow this gap. In our tests on 257 tellurides, pooled over methods from PBE and r²SCAN to hybrids and G₀W₀, it took 0.2 eV off the gap in the median, and up to 0.6."]}, "run_times": {"this_calculation": ["The learned potential PET-MAD, first guess at the structure, which DFT may not use (48 atoms): 14 s on 4 vCPUs (AMD EPYC).", "VASP, BEEF-vdW single point (48 atoms, 4 k-points, spin-polarised, light settings): 17 min on 32 vCPUs (AMD EPYC).", "The learned potential PET-OMat, finite-difference Hessian to precondition DFT's relaxation, 2 runs (48 atoms): 13 to 17 s each on 4 vCPUs (AMD EPYC).", "VASP, BEEF-vdW relaxation, 2 runs (48 atoms): 44 min (4 k-points, 4 steps) and 49 min (15 k-points, 3 steps) on 32 vCPUs (AMD EPYC).", "VASP, BEEF-vdW single point with band energies (48 atoms, 9 k-points, bands at 54 k-points): 2.1 h on 32 vCPUs (AMD EPYC).", "Together these used 126 vCPU-hours."]}}